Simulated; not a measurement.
{"series": "Ni(CH2CHCH2)(Cp)* + H* → Ni(Cp)* + CH3CHCH2* (Cp is cyclopentadienyl, C5H5), on the clean faces of conductors", "what_changes": "the face", "about": "These values are gathered from the members' own records, and the series may have further members that aren't given here. A pair of members is compared in the methods that have both. The methods disagree on it if two put it in opposite orders, each by more than any stated margin, and it's otherwise too close to tell if one is within that margin. Signs are counted likewise. A percentage is null where the mean size is within the margin. Agreement between methods doesn't show that they're right.", "quantities": [{"quantity": "the reaction's energy, in eV", "methods_and_checks": ["Plane-wave PAW DFT. rev-vdW-DF2 made the structures and vibrations, from starts that learned potentials proposed, and r²SCAN+rVV10, optB88-vdW and RPBE are single points on those structures. optB88-vdW is close kin to rev-vdW-DF2, so their agreement shows little, and RPBE has no dispersion, so it binds large fragments too weakly. A star marks what is adsorbed. Each fragment is alone in its cell on a clean face, where a film that grows is crowded and rough. Energies are electronic, with no zero-point energy unless they say so. Against 9 binding energies of H, O and small molecules on Ru, Rh and Ir, derived from measurements, the mean absolute error was 0.33 eV (29% of the mean size) in rev-vdW-DF2, 0.49 (43%) in r²SCAN+rVV10, 0.33 (29%) in optB88-vdW and 0.29 (25%) in RPBE. In rev-vdW-DF2, all of them were too strong. RPBE's error is mostly that of NH₃ and two alkanes, which it binds too weakly or not at all. In rev-vdW-DF2, 7 differences between them of over 0.2 eV (0.61 on average) were 25% off, and 100% had the right sign. So rev-vdW-DF2 missed our pass mark (0.2 eV and 25%, with differences under 50% off and 85% right in sign). Trends between faces are barely tested. No measured case had a halogen, a precursor or a large ligand, or was on Mo or a compound. In all 26 whole reactions that were checked against tabulated enthalpies (of metal halides, carbonyls and RuO₄), all four methods put the way from the gaseous precursor to the film too far uphill, by a mean 1.6 to 1.9 eV a molecule (47% to 57% of the mean size). Their spread doesn't show this error, and how it's shared among the steps is unknown."], "members": [{"member": "Ni(111)", "note": "Ni(CH2CHCH2)(Cp)* is taken as it lands from the gas, with no full bond from its Ni to the slab. A form with one may be much lower, and may be the one in which it lands on another face.", "rev-vdW-DF2": -1.27, "optB88-vdW": -1.39, "RPBE": -1.44}, {"member": "NiAl(100)", "rev-vdW-DF2": -0.95, "r²SCAN+rVV10": -0.98, "optB88-vdW": -0.91, "RPBE": -1.55}, {"member": "NiAl(110)", "note": "Ni(CH2CHCH2)(Cp)* is taken as it lands from the gas, with no full bond from its Ni to the slab. A form with one may be much lower, and may be the one in which it lands on another face.", "rev-vdW-DF2": -1.52, "r²SCAN+rVV10": -1.56, "optB88-vdW": -1.51, "RPBE": -1.08}, {"member": "NiSi(010)", "rev-vdW-DF2": -1.77, "r²SCAN+rVV10": -1.83, "optB88-vdW": -1.75, "RPBE": -2.13}, {"member": "NiSi(111)", "rev-vdW-DF2": -2.06, "r²SCAN+rVV10": -2.17, "optB88-vdW": -1.96, "RPBE": -2.01}, {"member": "NiSi₂(111)", "rev-vdW-DF2": -1.42, "r²SCAN+rVV10": -1.35, "optB88-vdW": -1.33, "RPBE": -1.31}, {"member": "Ni₂Al₃(10-11)", "note": "Ni(CH2CHCH2)(Cp)* is taken as it lands from the gas, with no full bond from its Ni to the slab. A form with one may be much lower, and may be the one in which it lands on another face.", "rev-vdW-DF2": -3.42, "r²SCAN+rVV10": -3.54, "optB88-vdW": -3.4, "RPBE": -3.14}, {"member": "δ-Ni₂Si(100)", "note": "Ni(CH2CHCH2)(Cp)* has a ring that lies on the slab, and holds its Ni by only one carbon, so it's well on the way to splitting.", "rev-vdW-DF2": -0.62, "r²SCAN+rVV10": -0.54, "optB88-vdW": -0.79, "RPBE": -0.97}]}, {"quantity": "the barrier, as the rise from the reactants to the highest of them, the top and the products, in eV", "methods_and_checks": ["Plane-wave PAW DFT. rev-vdW-DF2 made the structures and vibrations, from starts that learned potentials proposed, and r²SCAN+rVV10, optB88-vdW and RPBE are single points on those structures. optB88-vdW is close kin to rev-vdW-DF2, so their agreement shows little, and RPBE has no dispersion, so it binds large fragments too weakly. A star marks what is adsorbed. Each fragment is alone in its cell on a clean face, where a film that grows is crowded and rough. Energies are electronic, with no zero-point energy unless they say so. Against 15 barriers of small molecules on Ru, Rh, Ir and NiAl, derived from measurements (three are those of functionals that match molecular beams, one of them RPBE), the mean absolute error was 0.41 eV (46% of the mean size) in rev-vdW-DF2, 0.50 (55%) in r²SCAN+rVV10, 0.35 (39%) in optB88-vdW and 0.16 (18%) in RPBE. On average rev-vdW-DF2 put the 7 from the gas 0.56 eV (77%) too low, the 5 splittings on the surface 0.29 eV (31%) too low and the 3 recombinations 0.28 eV (22%) too high. In rev-vdW-DF2, 29 differences between them of over 0.2 eV (0.87 on average) were 58% off, and 86% had the right sign. So rev-vdW-DF2 missed our pass mark (0.2 eV and 25%, with differences under 50% off and 85% right in sign). RPBE met it. Trends between faces are barely tested. No measured case had a halogen, a precursor or a large ligand, or was on Mo or a silicide. In all 26 whole reactions that were checked against tabulated enthalpies (of metal halides, carbonyls and RuO₄), all four methods put the way from the gaseous precursor to the film too far uphill, by a mean 1.6 to 1.9 eV a molecule (47% to 57% of the mean size). Their spread doesn't show this error, and how it's shared among the steps is unknown."], "members": [{"member": "Ni(111)", "note": "On the lowest proposed path DFT couldn't converge this step's saddle, so the barrier is only an estimate, which may be too high or too low. Ni(CH2CHCH2)(Cp)* is taken as it lands from the gas, with no full bond from its Ni to the slab. A form with one may be much lower, and may be the one in which it lands on another face. The top had the program's warning on its electronic state: unconfirmed state. ", "rev-vdW-DF2": 0.88, "r²SCAN+rVV10": 0.97, "optB88-vdW": 0.86, "RPBE": 1.02}, {"member": "NiAl(100)", "note": "In DFT a rough band between a minimum of the reactants and one of the products showed no saddle above both, so the top is the highest minimum on it.", "rev-vdW-DF2": 0.85, "r²SCAN+rVV10": 0.88, "optB88-vdW": 0.93, "RPBE": 0.85}, {"member": "NiAl(110)", "note": "On the lowest proposed path DFT couldn't converge this step's saddle, so the barrier is only an estimate, which may be too high or too low. Ni(CH2CHCH2)(Cp)* is taken as it lands from the gas, with no full bond from its Ni to the slab. A form with one may be much lower, and may be the one in which it lands on another face. ", "r²SCAN+rVV10": 0.79, "optB88-vdW": 0.77, "RPBE": 1.02}, {"member": "NiSi(010)", "note": "On the lowest proposed path DFT couldn't converge this step's saddle, so the barrier is only an estimate, which may be too high or too low. ", "r²SCAN+rVV10": 1.26, "optB88-vdW": 1.03, "RPBE": 0.66}, {"member": "NiSi(111)", "note": "On the lowest proposed path DFT couldn't converge this step's saddle, so the barrier is only an estimate, which may be too high or too low. ", "rev-vdW-DF2": 1.36, "r²SCAN+rVV10": 1.43, "optB88-vdW": 1.42, "RPBE": 1.38}, {"member": "NiSi₂(111)", "note": "On the lowest proposed path DFT couldn't converge this step's saddle, so the barrier is only an estimate, which may be too high or too low.", "r²SCAN+rVV10": 1.56, "optB88-vdW": 1.39, "RPBE": 1.34}, {"member": "Ni₂Al₃(10-11)", "note": "On the lowest proposed path DFT couldn't converge this step's saddle, so the barrier is only an estimate, which may be too high or too low. Ni(CH2CHCH2)(Cp)* is taken as it lands from the gas, with no full bond from its Ni to the slab. A form with one may be much lower, and may be the one in which it lands on another face.", "r²SCAN+rVV10": 1.15, "optB88-vdW": 1.14}, {"member": "δ-Ni₂Si(100)", "note": "On the lowest proposed path DFT couldn't converge this step's saddle, so the barrier is only an estimate, which may be too high or too low. Ni(CH2CHCH2)(Cp)* has a ring that lies on the slab, and holds its Ni by only one carbon, so it's well on the way to splitting.", "rev-vdW-DF2": 0.77, "r²SCAN+rVV10": 0.82, "optB88-vdW": 0.67, "RPBE": 0.72}]}]}